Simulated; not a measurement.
{"formula": "Ca3YCo8P8", "space_group": "P4/mmm", "property": "magnetic moments under pressure", "method": {"name": "r²SCAN, from cells of slightly less and more volume with the shape and atoms relaxed, at 0 K", "program": "dft", "known_error": "In our tests of r²SCAN on three strongly magnetic metals, the net moment's fall with pressure was within 12% of the measured one in two of them, but three times too small in YFe₂, and in 29 crystals whose d ln m/d ln V was 1 or more, another meta-GGA found no magnetic order in half, and typically differed by a factor of two in the rest."}, "notes": ["The remaining notes are on the crystal's structure and ground state.", "r²SCAN puts the magnetic metals Cr, Fe and Co too low in energy beside many of their compounds, so one that has been made can seem unstable, most of all where that element is among its competing phases.", "r²SCAN can give a metal moments that are too large, or that the real one lacks, and can choose the wrong order."], "caution": "The crystal's structure or ground state is in some doubt; see the notes after the results.", "values": {"log_moment_slope_with_log_volume": 0.74, "hydrostatic_bulk_modulus_GPa": 107}, "structure": {"cell": {"a": 3.842, "c": 18.882}, "sites": [["Ca", "1a", 0, 0, 0], ["Ca", "2h", 0.5, 0.5, 0.2517], ["Y", "1b", 0, 0, 0.5], ["Co", "4i", 0, 0.5, 0.1259], ["Co", "4i", 0, 0.5, 0.377], ["P", "2g", 0, 0, 0.1847], ["P", "2g", 0, 0, 0.3172], ["P", "2h", 0.5, 0.5, 0.0674], ["P", "2h", 0.5, 0.5, 0.4354]], "relaxed_in": "r²SCAN", "starting_structure": "a guess, made by putting other elements into another crystal's structure, and relaxing or resizing it with learned potentials"}, "ground_state": {"method": "r²SCAN", "program": "dft", "energy_above_hull_meV_per_atom": 1, "magnetic_order": "ferromagnetic", "kind_of_order_is_decided_in_this_method": false}, "notes_on_the_results": {"notes": ["With 2% less and more volume (steps of 0.02 in ln V), and the shape and atoms relaxed, in the same magnetic order, the pressure changes by +2.38 and −1.92 GPa, which is a bulk modulus of 107 GPa. Each 1% of volume changes a by 0.23% and c by 0.54%.", "The integral of the spin density's size, which is 0.36 μB per atom, changes by −1.52% when squeezed and by +1.45% when stretched, so d ln m/d ln V is 0.74. The net moment changes by −0.135 and +0.138 μB per formula unit.", "The remaining notes are on the crystal's structure and ground state.", "The magnetic order is undecided, since the lowest states are too close to rank with confidence."]}, "run_times": {"this_property": ["r²SCAN relaxation in a fixed cell, 7 runs (20 atoms, 324 k-points, spin-polarised): from 37 s (4 steps) to 82 s (3 steps) on 16 vCPUs, summing to 6.4 min."]}}